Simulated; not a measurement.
{"formula": "Cs2TiIBr5", "space_group": "I4mm", "property": "relaxed structure and formation energy", "method": {"name": "r²SCAN+rVV10", "program": "dft"}, "notes": ["A learned potential took the relaxation's first steps, and DFT finished it. No distortion of lower symmetry was looked for, except any that an order of spins or orbitals brings, so the crystal may be unstable against one.", "The values with spin–orbit coupling rest on a further run, with no atom moved. All the others leave it out.", "The hull is built from a list of measured and predicted phases of these elements, in the same method. Most of those were relaxed by a learned potential and then loosely by DFT, which in a few left the potential's cell as it was.", "In our tests the cohesive energies of 22 transition metals missed by 0.4 eV per atom on average, and a compound carries its elements' errors in proportion.", "A label such as Br1 counts that element's sites, in the structure's order.", "Our list of phases has no other structure of this formula, so none was compared.", "The gap of a halide in r²SCAN+rVV10 is typically 25 to 35% too narrow, by our tests.", "With spin–orbit coupling a gap in r²SCAN+rVV10 is usually too narrow, so it needn't be nearer the real one than the gap without."], "structure": {"cell": {"a": 7.665, "c": 10.677}, "sites": [["Cs", "4b", 0, 0.5, 0], ["Ti", "2a", 0, 0, 0.2457], ["I", "2a", 0, 0, 0.5065], ["Br", "2a", 0, 0, 0.0107], ["Br", "8c", 0.232, 0.232, 0.2509]], "relaxed_in": "r²SCAN+rVV10", "before_relaxation": {"source": "a calculated one from the Alexandria database", "space_group": "I4mm", "cell": {"a": 7.953, "c": 11.102}, "sites": [["Cs", "4b", 0, 0.5, 0], ["Ti", "2a", 0, 0, 0.2454], ["I", "2a", 0, 0, 0.4996], ["Br", "2a", 0, 0, 0.0183], ["Br", "8c", 0.2249, 0.2249, 0.2506]]}}, "values": {"formation_energy_eV_per_atom": -1.687, "energy_above_hull_meV_per_atom": 6, "cohesive_energy_eV_per_atom": 3.39, "band_gap_eV": 1.32, "gap_is_direct": false, "least_direct_gap_eV": 1.38, "density_g_per_cm3": 4.45, "volume_Å3_per_atom": 34.85, "magnetic_order": "none", "formation_energy_with_spin_orbit_eV_per_atom": -1.683, "band_gap_with_spin_orbit_eV": 1.1, "least_direct_gap_with_spin_orbit_eV": 1.15, "dimensions_of_bonding": 3, "is_polar": true, "nearest_neighbours_Å": {"Ti–Br": 2.51, "Ti–I": 2.78, "Cs–Br": 3.8}, "neighbours": {"Cs": "10 Br (4 at 3.80, 4 at 3.82 and 2 at 3.83 Å) and 2 I at 3.83 Å [CsBr₁₀I₂ cuboctahedron]", "Ti": "5 Br (1 at 2.51 and 4 at 2.52 Å) and 1 I at 2.78 Å [TiBr₅I octahedron]", "I": "1 Ti at 2.78 Å and 4 Cs at 3.83 Å", "Br1": "1 Ti at 2.51 Å and 4 Cs at 3.83 Å", "Br2": "1 Ti at 2.52 Å and 4 Cs (2 at 3.80 and 2 at 3.82 Å)"}, "lowest_mixture_of_other_formulas": [{"formula": "Cs2TiBr6", "space_group": "Fm-3m", "share_of_atoms": 0.833, "formation_energy_eV_per_atom": -1.765, "structure_is_by_analogy": true}, {"formula": "Cs2TiI6", "space_group": "Fm-3m", "share_of_atoms": 0.167, "formation_energy_eV_per_atom": -1.33, "structure_is_from": "the Materials Project"}], "energy_above_that_mixture_meV_per_atom": 6}, "notes_on_the_results": {"notes": ["The formation energy is relative to bcc Cs, ω-Ti (lower in r²SCAN+rVV10 than its usual form), solid I₂ and solid Br₂.", "No moments survive from a start with parallel spins.", "The band gap is indirect, from Γ to the zone-boundary point k = (0.5, 0.5, 0). The least direct gap lies at Γ. Here k is in the reciprocal axes of the conventional cell."], "on_the_method": {"known_error": "On compounds with a large volume per atom in our tests, it missed measured formation enthalpies by 0.06 eV per atom and volumes by 1.7% on average. Its competing phases and elements may have used any of our builds. Put on one zero, their energies agreed within 0.13 meV per atom in nine of ten, but about one magnetic run in fifty ended in another state."}}, "run_times": {"relaxation_and_ground_state": ["The learned potential PET-MAD, first guess at the structure, which DFT may not use (9 atoms): 15 s on 4 vCPUs (AMD EPYC).", "r²SCAN+rVV10 single point, 3 runs (9 atoms): from 13 s (3×3×3 k-mesh) to 26 s (3×3×3 k-mesh, spin-polarised) on 4 vCPUs (Intel Xeon), summing to 58 s.", "r²SCAN+rVV10 relaxation (9 atoms, 3×3×3 k-mesh, 6 steps): 27 s on 4 vCPUs (Intel Xeon).", "r²SCAN+rVV10 single point with band energies, 2 runs (9 atoms, 3×3×3 k-mesh): 20 s (bands at 15 k-points) and 34 s (bands at 38 k-points) on 4 vCPUs (Intel Xeon).", "r²SCAN+rVV10+SOC single point with band energies, 2 runs (9 atoms, 3×3×3 k-mesh): 10 s (with a search for the band edges over many further k-points) and 11 s (bands at 9 k-points) on 16 vCPUs (Intel Xeon).", "Together these used 16 vCPU-minutes."]}}